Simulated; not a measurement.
{"formula": "Rb2NbBr2Cl4", "space_group": "I4/mmm", "property": "band gap and magnetic moments under pressure", "method": {"name": "r²SCAN+rVV10, from cells of slightly less and more volume with the shape and atoms relaxed, at 0 K", "program": "dft", "known_error": "In our tests of r²SCAN on nine mostly stiff crystals without moments, the gap's dE/d ln V was on average 1.0 eV from the measured one and its dE/dP 7 meV per GPa, though a soft crystal's error per GPa can be many times that, and those tests say nothing of a magnet's slopes."}, "notes": ["The remaining notes are on the crystal's structure and ground state.", "Without a U, the gap in r²SCAN+rVV10 of a compound with moments on an open d shell can be several times too narrow.", "r²SCAN+rVV10 can choose the wrong magnetic order, or give one to a crystal that really has none."], "caution": "Some of these results are doubtful; see the notes after them.", "values": {"gap_slope_with_pressure_meV_per_GPa": -95.4, "gap_slope_with_log_volume_eV": 1.69, "least_direct_gap_slope_with_log_volume_eV": 1.58, "log_moment_slope_with_log_volume": 0.03, "hydrostatic_bulk_modulus_GPa": 17.7}, "structure": {"cell": {"a": 7.109, "c": 10.372}, "sites": [["Rb", "4d", 0, 0.5, 0.25], ["Nb", "2a", 0, 0, 0], ["Br", "4e", 0, 0, 0.2505], ["Cl", "8h", 0.2397, 0.2397, 0]], "relaxed_in": "r²SCAN+rVV10", "starting_structure": "a calculated one from the Alexandria database"}, "ground_state": {"method": "r²SCAN+rVV10", "program": "dft", "energy_above_hull_meV_per_atom": 0, "band_gap_eV": 0.13, "magnetic_order": "ferromagnetic", "kind_of_order_is_decided_in_this_method": false}, "notes_on_the_results": {"notes": ["With 1% less and more volume (steps of 0.01 in ln V), and the shape and atoms relaxed, in the same magnetic order, the pressure changes by +0.18 and −0.17 GPa, which is a bulk modulus of 17.7 GPa. Each 1% of volume changes a by 0.33% and c by 0.34%.", "The r²SCAN+rVV10 gap changes by −17 meV when squeezed and by +17 meV when stretched, so dE/d ln V is 1.69 eV and dE/dP is −95.4 meV per GPa.", "The least direct gap changes by −16 meV when squeezed and by +16 meV when stretched, so its dE/d ln V is 1.58 eV and its dE/dP is −89.1 meV per GPa.", "The integral of the spin density's size, which is 0.13 μB per atom, changes by −0.03% when squeezed and by +0.03% when stretched, so d ln m/d ln V is 0.03. The net moment doesn't change.", "Its elastic constants didn't settle whether the structure is mechanically stable, and these results are for it with its symmetry kept.", "The remaining notes are on the crystal's structure and ground state.", "The magnetic order is undecided, since the lowest states are too close to rank with confidence.", "A distortion to a lower symmetry strains the crystal by up to 0.4% and shifts atoms by up to 0.01 Å, which is averaged out in the structure that is given."]}, "run_times": {"this_property": ["r²SCAN+rVV10 relaxation in a fixed cell, 8 runs (9 atoms, 144 k-points, spin-polarised): from 9 s (1 step) to 21 s (4 steps) on 16 vCPUs, summing to 1.8 min.", "r²SCAN+rVV10 single point with band energies, 2 runs (9 atoms, 144 k-points, bands at 95 k-points, spin-polarised): 8 to 9 s each on 16 vCPUs (AMD EPYC).", "Together these used 34 vCPU-minutes."]}}